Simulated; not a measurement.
{"material": "Y(0001) on V₂C(111) (ζ-Fe₂N structure)", "family": "metal films on conducting carbides and nitrides", "design": {"metal": "Y(0001)", "substrate": "V2C(111)"}, "interface": "Y(0001) on V₂C(111) (ζ-Fe₂N structure)", "metal_structure": "hcp", "model": "A clean film on a clean face, at 0 K. It is strained to a common cell with at least six of its atoms to a layer, and never to a smaller one or a multiple of that, even where the two lattices match, so it usually meets the face at many different sites. The work of adhesion is the work to part them, or twice the metal's surface energy if that is less. The contact angle follows from it by the Young–Dupré equation.", "method": "r²SCAN+rVV10 with PAW at 450 eV, in the DFT code. The learned potential PET-MAD searched for the face's reconstruction and the film's placing, and DFT relaxed the lowest that it found, with the ceramic's lower half held and the film's outer layers rigid. There is no dipole correction. Each material's crystal and surface energy, and an insulator's band edges, were calculated once beforehand, and aren't among this design's timed runs.", "check_against_measurements": {"summary": "The work of adhesion was compared with published wetting, mostly read at second hand (Samsonov 1980, Xiao 1996, Nicholas 1998, Frage 2002, and others). Nearly all is of liquid drops, whose works were divided by 0.78, the median ratio of the liquids' measured tensions to the calculated surface energies. Only six pairs on these crystals were scored, too few for a verdict. Changes between Ag, Cu, Co and Ni on TiN were 0.89 J/m² off, against 1.68 for predicting none. The one change of substrate was 2.7 J/m² off, against a single doubtful angle for Co on ZrN, so the least change is supported only for a change of metal. On TiN and TiC, Ag, Cu, Co and Sn came out 0.5 to 1.2 J/m² too high. Pairs that reacted in the laboratory or were disputed were left out, though some are allowed here, such as Co on TiC. The angle was not scored, and the height is unchecked. Those six are all on the rock salt structure. Two that were found later, Cu on Mo₂C and Ag on Ti₂SnC, were missed by 0.1 and 0.2 J/m². The second was calculated to wet fully, so its value is just twice silver's surface energy. The other structures are unchecked, as are films of Sb, Bi and compounds.", "properties": {"work of adhesion": {"bar": "missed, with an error in a change of 1.30 J/m² where at most 0.45 was allowed, on 4 independent changes where 8 were needed", "least_change_taken_as_resolved": "1.5 J/m²"}}}, "caution": "Some of these results are doubtful; see the notes after them.", "work_of_adhesion_J_per_m2": 2.42, "work_to_part_J_per_m2": 3.18, "work_to_part_before_sides_relax_J_per_m2": 3.74, "work_to_part_by_PET_MAD_J_per_m2": 2.73, "given_back_as_sides_relax_J_per_m2": {"film": 0.43, "ceramic": 0.13}, "contact_angle_degrees": 0, "metal_surface_energy_J_per_m2": 1.21, "ceramic_surface_energy_mean_of_both_faces_J_per_m2": 3.33, "first_layer_above_highest_ceramic_atom_angstrom": 1.48, "first_layer_to_nearest_ceramic_atom": {"Y–V": {"least_angstrom": 2.8, "mean_angstrom": 2.91, "film_atoms": 11, "film_atoms_near_the_least": 11, "near_means_within_angstrom": 0.35}, "Y–C": {"least_angstrom": 2.38, "mean_angstrom": 2.74, "film_atoms": 11, "film_atoms_near_the_least": 9, "near_means_within_angstrom": 0.35}}, "in_the_top_angstrom_of_a_cell_of_the_bare_face": "3 V and 2 C", "area_angstrom2": 133.8, "film_principal_strains": [0.0675, -0.0213], "angle_as_laid_between_film_shortest_in_plane_bond_and_face_shortest_repeat_degrees": 27.6, "k_mesh": [4, 2, 1], "crystals": ["V₂C is indexed in Pbcn, with a = 4.503 Å, b = 5.727 Å, c = 4.994 Å, as DFT relaxed it. It started from the Crystallography Open Database's entry 1533881, which PET-MAD relaxed first."], "structure_relaxed_by_PET_MAD": {"cell_angstrom": [[6.724, 0.0, 0.0], [-2.322, 19.897, 0.0], [0.0, 0.0, 29.333]], "elements": ["V", "V", "V", "V", "V", "V", "V", "V", "V", "C", "C", "C", "C", "C", "C", "V", "V", "V", "V", "V", "V", "C", "C", "C", "C", "C", "C", "V", "V", "V", "V", "V", "V", "V", "V", "V", "V", "V", "V", "V", "V", "V", "V", "V", "V", "C", "C", "C", "C", "C", "C", "V", "V", "V", "V", "V", "V", "C", "C", "C", "C", "C", "C", "V", "V", "V", "V", "V", "V", "V", "V", "V", "V", "V", "V", "V", "V", "V", "V", "V", "V", "C", "C", "C", "C", "C", "C", "V", "V", "V", "V", "V", "V", "C", "C", "C", "C", "C", "C", "V", "V", "V", "V", "V", "V", "V", "V", "V", "Y", "Y", "Y", "Y", "Y", "Y", "Y", "Y", "Y", "Y", "Y", "Y", "Y", "Y", "Y", "Y", "Y", "Y", "Y", "Y", "Y", "Y", "Y", "Y", "Y", "Y", "Y", "Y", "Y", "Y", "Y", "Y", "Y", "Y", "Y", "Y", "Y", "Y", "Y", "Y", "Y", "Y", "Y", "Y"], "positions_angstrom": [[2.548, 0.775, 5.5], [-0.468, 7.407, 5.5], [3.241, 14.039, 5.5], [5.268, 0.414, 6.039], [2.252, 7.047, 6.039], [-0.764, 13.679, 6.039], [4.353, 5.203, 6.28], [1.338, 11.836, 6.28], [-1.678, 18.468, 6.28], [2.402, 5.074, 6.149], [-0.614, 11.706, 6.149], [3.095, 18.338, 6.149], [3.93, 1.931, 6.113], [0.915, 8.563, 6.113], [4.624, 15.196, 6.113], [0.477, 4.966, 6.545], [4.186, 11.598, 6.545], [1.171, 18.23, 6.545], [2.511, 3.2, 6.836], [-0.505, 9.832, 6.836], [3.204, 16.465, 6.836], [0.526, 3.021, 6.844], [4.234, 9.653, 6.844], [1.219, 16.285, 6.844], [5.784, 6.359, 6.992], [2.768, 12.991, 6.992], [-0.247, 19.623, 6.992], [5.3, 2.971, 7.198], [2.284, 9.604, 7.198], [-0.731, 16.236, 7.198], [0.631, 1.109, 7.429], [4.34, 7.741, 7.429], [1.325, 14.373, 7.429], [3.469, 0.838, 7.928], [0.453, 7.47, 7.928], [4.162, 14.103, 7.928], [2.506, 5.711, 8.219], [-0.509, 12.343, 8.219], [3.199, 18.975, 8.219], [5.359, 5.434, 8.692], [2.343, 12.066, 8.692], [-0.672, 18.699, 8.692], [0.711, 3.531, 8.929], [4.42, 10.163, 8.929], [1.404, 16.796, 8.929], [5.45, 3.458, 9.151], [2.435, 10.09, 9.151], [-0.58, 16.723, 9.151], [0.234, 0.142, 9.151], [3.943, 6.774, 9.151], [0.927, 13.407, 9.151], [3.465, 3.301, 9.323], [0.45, 9.933, 9.323], [4.159, 16.565, 9.323], [5.566, 1.53, 9.717], [2.548, 8.167, 9.711], [-0.464, 14.792, 9.7], [2.092, 4.665, 9.868], [-0.922, 11.295, 9.887], [2.786, 17.939, 9.873], [3.59, 1.377, 9.913], [0.566, 8.006, 9.888], [4.282, 14.629, 9.889], [1.618, 1.28, 10.155], [5.31, 7.914, 10.119], [2.304, 14.539, 10.14], [0.704, 6.034, 10.324], [4.403, 12.647, 10.334], [1.389, 19.298, 10.35], [3.472, 5.776, 10.801], [0.476, 12.394, 10.824], [4.192, 19.033, 10.807], [5.601, 3.948, 11.093], [2.505, 10.628, 11.1], [-0.44, 17.238, 11.083], [1.66, 3.738, 11.596], [5.369, 10.348, 11.626], [2.343, 16.99, 11.581], [3.744, 1.841, 11.914], [0.681, 8.462, 11.874], [4.425, 15.073, 11.866], [0.232, 5.088, 12.001], [3.921, 11.731, 12.007], [0.928, 18.361, 12.029], [1.763, 1.811, 12.188], [5.424, 8.399, 12.122], [2.453, 15.064, 12.168], [-0.21, 1.621, 12.34], [3.442, 8.251, 12.253], [0.484, 14.864, 12.317], [5.463, 6.395, 12.324], [2.506, 13.096, 12.444], [-0.467, 19.742, 12.534], [5.146, 3.009, 12.844], [2.032, 9.61, 12.836], [-0.948, 16.196, 12.818], [3.54, 6.387, 12.936], [0.563, 12.969, 12.941], [4.301, 19.61, 12.86], [1.552, 6.297, 12.873], [-1.416, 12.839, 12.962], [2.346, 19.474, 12.926], [3.718, 4.382, 12.97], [0.581, 10.958, 13.141], [4.393, 17.608, 12.974], [-0.382, 4.387, 13.685], [3.475, 10.726, 13.578], [0.322, 17.442, 13.62], [5.694, 15.16, 15.05], [8.49, 12.629, 15.28], [4.933, 19.202, 15.279], [9.25, 15.854, 14.582], [6.083, 22.364, 14.624], [8.318, 19.032, 15.711], [7.315, 25.507, 15.397], [9.219, 22.226, 15.121], [6.328, 28.83, 15.216], [3.138, 28.044, 14.603], [2.991, 31.36, 15.708], [7.11, 16.468, 17.913], [10.23, 14.405, 18.071], [7.051, 20.026, 18.358], [10.434, 17.936, 18.269], [7.329, 23.462, 18.176], [3.89, 21.581, 18.184], [7.596, 27.152, 18.252], [4.088, 25.242, 17.394], [7.507, 30.713, 18.171], [4.207, 28.964, 18.136], [6.795, 12.857, 18.336], [5.62, 14.584, 20.991], [8.888, 12.775, 20.991], [5.809, 18.202, 20.991], [9.077, 16.393, 20.991], [5.998, 21.819, 20.991], [9.266, 20.01, 20.991], [6.187, 25.437, 20.991], [9.455, 23.628, 20.991], [6.376, 29.054, 20.991], [2.92, 27.246, 20.991], [3.109, 30.863, 20.991], [6.835, 16.393, 23.833], [10.103, 14.584, 23.833], [7.024, 20.011, 23.833], [10.292, 18.202, 23.833], [7.213, 23.628, 23.833], [3.757, 21.819, 23.833], [7.402, 27.246, 23.833], [3.946, 25.437, 23.833], [7.592, 30.863, 23.833], [4.135, 29.054, 23.833], [6.646, 12.775, 23.833]]}, "structure_relaxed_by_DFT": {"cell_angstrom": [[6.724, 0.0, 0.0], [-2.322, 19.897, 0.0], [0.0, 0.0, 29.333]], "elements": ["V", "V", "V", "V", "V", "V", "V", "V", "V", "C", "C", "C", "C", "C", "C", "V", "V", "V", "V", "V", "V", "C", "C", "C", "C", "C", "C", "V", "V", "V", "V", "V", "V", "V", "V", "V", "V", "V", "V", "V", "V", "V", "V", "V", "V", "C", "C", "C", "C", "C", "C", "V", "V", "V", "V", "V", "V", "C", "C", "C", "C", "C", "C", "V", "V", "V", "V", "V", "V", "V", "V", "V", "V", "V", "V", "V", "V", "V", "V", "V", "V", "C", "C", "C", "C", "C", "C", "V", "V", "V", "V", "V", "V", "C", "C", "C", "C", "C", "C", "V", "V", "V", "V", "V", "V", "V", "V", "V", "Y", "Y", "Y", "Y", "Y", "Y", "Y", "Y", "Y", "Y", "Y", "Y", "Y", "Y", "Y", "Y", "Y", "Y", "Y", "Y", "Y", "Y", "Y", "Y", "Y", "Y", "Y", "Y", "Y", "Y", "Y", "Y", "Y", "Y", "Y", "Y", "Y", "Y", "Y", "Y", "Y", "Y", "Y", "Y"], "positions_angstrom": [[2.548, 0.775, 5.5], [-0.468, 7.407, 5.5], [3.241, 14.039, 5.5], [5.268, 0.414, 6.039], [2.252, 7.047, 6.039], [-0.764, 13.679, 6.039], [4.353, 5.203, 6.28], [1.338, 11.836, 6.28], [-1.678, 18.468, 6.28], [2.402, 5.074, 6.149], [-0.614, 11.706, 6.149], [3.095, 18.338, 6.149], [3.93, 1.931, 6.113], [0.915, 8.563, 6.113], [4.624, 15.196, 6.113], [0.477, 4.966, 6.545], [4.186, 11.598, 6.545], [1.171, 18.23, 6.545], [2.511, 3.2, 6.836], [-0.505, 9.832, 6.836], [3.204, 16.465, 6.836], [0.526, 3.021, 6.844], [4.234, 9.653, 6.844], [1.219, 16.285, 6.844], [5.784, 6.359, 6.992], [2.768, 12.991, 6.992], [-0.247, 19.623, 6.992], [5.3, 2.971, 7.198], [2.284, 9.604, 7.198], [-0.731, 16.236, 7.198], [0.631, 1.109, 7.429], [4.34, 7.741, 7.429], [1.325, 14.373, 7.429], [3.469, 0.838, 7.928], [0.453, 7.47, 7.928], [4.162, 14.103, 7.928], [2.506, 5.711, 8.219], [-0.509, 12.343, 8.219], [3.199, 18.975, 8.219], [5.359, 5.434, 8.692], [2.343, 12.066, 8.692], [-0.672, 18.699, 8.692], [0.711, 3.531, 8.929], [4.42, 10.163, 8.929], [1.404, 16.796, 8.929], [5.45, 3.458, 9.151], [2.435, 10.09, 9.151], [-0.58, 16.723, 9.151], [0.234, 0.142, 9.151], [3.943, 6.774, 9.151], [0.927, 13.407, 9.151], [3.465, 3.301, 9.323], [0.45, 9.933, 9.323], [4.159, 16.565, 9.323], [5.575, 1.532, 9.694], [2.549, 8.167, 9.69], [-0.46, 14.796, 9.666], [2.101, 4.673, 9.874], [-0.914, 11.304, 9.881], [2.789, 17.953, 9.865], [3.6, 1.384, 9.899], [0.571, 8.014, 9.879], [4.287, 14.633, 9.863], [1.61, 1.298, 10.122], [5.303, 7.938, 10.079], [2.295, 14.56, 10.098], [0.696, 6.037, 10.311], [4.383, 12.648, 10.297], [1.37, 19.299, 10.323], [3.523, 5.756, 10.798], [0.498, 12.395, 10.825], [4.215, 19.024, 10.8], [5.616, 3.95, 11.079], [2.53, 10.608, 11.085], [-0.432, 17.228, 11.068], [1.666, 3.733, 11.583], [5.359, 10.35, 11.595], [2.336, 16.992, 11.538], [3.754, 1.845, 11.87], [0.675, 8.463, 11.841], [4.446, 15.069, 11.801], [0.243, 5.08, 11.995], [3.922, 11.724, 11.993], [0.936, 18.345, 12.023], [1.786, 1.798, 12.142], [5.428, 8.407, 12.088], [2.485, 15.068, 12.117], [-0.184, 1.613, 12.299], [3.436, 8.247, 12.205], [0.518, 14.878, 12.256], [5.494, 6.405, 12.314], [2.526, 13.099, 12.398], [-0.446, 19.735, 12.472], [5.141, 2.981, 12.833], [2.026, 9.57, 12.829], [-0.969, 16.164, 12.834], [3.575, 6.406, 12.983], [0.581, 13.02, 12.997], [4.322, 19.623, 12.904], [1.591, 6.246, 12.873], [-1.387, 12.784, 12.919], [2.365, 19.402, 12.948], [3.735, 4.385, 12.924], [0.637, 10.989, 13.048], [4.391, 17.626, 12.895], [-0.305, 4.249, 13.622], [3.43, 10.693, 13.535], [0.361, 17.346, 13.567], [5.897, 14.974, 14.979], [8.552, 12.55, 15.268], [5.064, 19.124, 15.248], [9.407, 15.806, 14.505], [6.209, 22.235, 14.563], [8.474, 18.867, 15.749], [7.361, 25.383, 15.417], [9.343, 22.073, 15.064], [6.314, 28.761, 15.146], [3.054, 27.96, 14.565], [3.042, 31.242, 15.633], [7.16, 16.418, 17.803], [10.23, 14.405, 17.939], [7.108, 20.002, 18.264], [10.586, 17.893, 18.185], [7.346, 23.386, 18.087], [4.023, 21.578, 18.056], [7.65, 27.152, 18.162], [4.126, 25.265, 17.276], [7.527, 30.692, 18.069], [4.238, 28.934, 18.041], [6.786, 12.821, 18.222], [5.637, 14.603, 20.862], [8.905, 12.794, 20.862], [5.826, 18.221, 20.862], [9.094, 16.412, 20.862], [6.015, 21.838, 20.862], [9.283, 20.029, 20.862], [6.204, 25.456, 20.862], [9.472, 23.647, 20.862], [6.394, 29.073, 20.862], [2.937, 27.265, 20.862], [3.126, 30.882, 20.862], [6.852, 16.412, 23.705], [10.12, 14.603, 23.705], [7.041, 20.03, 23.705], [10.309, 18.221, 23.705], [7.23, 23.647, 23.705], [3.774, 21.838, 23.705], [7.42, 27.265, 23.705], [3.963, 25.456, 23.705], [7.609, 30.882, 23.705], [4.152, 29.073, 23.705], [6.663, 12.794, 23.705]]}, "work_of_adhesion_is_capped": "The calculated work to part is larger than the metal's own work of cohesion, so the work of adhesion is the latter. The work to part is the interface's, and a margin of under about 0.1 J/m² doesn't settle which would break first.", "notes_on_the_results": {"warnings": ["The first layer's atoms have moved sideways against one another by 0.9 Å in rms, so that layer has turned or rearranged under the rest of the film, and the results are for that structure. In PET-MAD this placing takes 2.73 J/m² to part, against a median of 2.73 for all 16."]}, "run_times": ["search of a film's placings with PET-MAD (152 atoms): 172 s on 16 vCPUs (AMD EPYC).", "r²SCAN+rVV10 relaxation of a slab, 5 runs (44 to 152 atoms): 48 to 1,112 s each on 16 vCPUs (AMD EPYC, Intel Xeon)."]}